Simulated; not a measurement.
{"formula": "CuZnGaSe3", "space_group": "Cm", "property": "point defect", "of": {"defect": "Cu vacancy"}, "method": {"name": "r²SCAN supercell at one k-point, searched from several starting structures in PBEsol, corrected for its size, and set against HSE06's band edges", "program": "VASP 6.6.1, with our DFT code for the band edges and the permittivity, and pydefect 0.10.1 for the correction", "known_error": "This sort of defect wasn't checked systematically, but donors' levels deeper than 0.1 eV were 0.4 eV from measured ones on average, and anion vacancies' 0.6 eV; formation energies were 0.5 eV off for Schottky and Frenkel pairs, nearly all in halides, and a like calculation of neutral oxygen vacancies was 0.8 eV off."}, "notes": ["The remaining notes are on the crystal's structure and ground state.", "r²SCAN puts Cu's and Ag's filled d levels too high, so such a compound's gap is typically 0.6 to 1.1 eV too narrow, and can close."], "caution": "Some of these results are doubtful; see the notes after them.", "values": {"host_band_gap_eV": 1.19, "stable_charges": [0, -1], "transition_levels": [{"charges": "0/-1", "above_valence_band_eV": 0.04, "below_conduction_band_eV": 1.15, "kind": "shallow acceptor"}], "formation_energy_with_fermi_level_at_valence_band_top_eV": {"0": 0.48, "-1": 0.53}, "formation_energy_with_fermi_level_in_mid_gap_eV": -0.07, "growth_for_these_energies": {"favours_the_defect": "most", "chemical_potentials_from_elements_at_0_K_eV": {"Cu": -0.42}, "in_equilibrium_with": ["the phases into which the crystal would decompose, in its place", "solid ZnSe from the Materials Project", "solid CuGaSe₂ from the Materials Project", "solid Cu₂GaSe₃ from OQMD", "solid ZnGa₂Se₄ from the Materials Project"]}, "opposite_growth": {"chemical_potentials_from_elements_at_0_K_eV": {"Cu": 0.0}, "in_equilibrium_with": ["the phases into which the crystal would decompose, in its place", "elemental Cu"], "adds_to_formation_energy_eV": 0.42}}, "structure": {"cell": {"a": 13.153, "b": 3.971, "c": 5.63, "beta": 115.33}, "sites": [["Cu", "2a", 0, 0, 0], ["Zn", "2a", 0.3358, 0, 0.3422], ["Ga", "2a", 0.6635, 0, 0.6838], ["Se", "2a", 0.1636, 0, 0.4212], ["Se", "2a", 0.4996, 0, 0.763], ["Se", "2a", 0.8347, 0, 0.0857]], "relaxed_in": "r²SCAN", "starting_structure": "a calculated one from the Materials Project"}, "ground_state": {"method": "r²SCAN", "program": "our DFT code", "energy_above_hull_meV_per_atom": 15, "magnetic_order": "none"}, "notes_on_the_results": {"notes": ["Charges from +1 to −1 were calculated, in a supercell of 48 atoms whose images lie 9.7 Å apart. There, at one mean-value k-point, away from Γ, VASP relaxed six defect structures with PBEsol, and then, with r²SCAN, the best at each charge that the defect held. A relaxation stops, often at its first step in the second functional, once it is predicted to gain under 4 meV more in the first or 8 meV in the second, and that gain is counted. One that runs out of steps may have up to 50 meV left. The size correction (after Kumagai and Oba) uses a static permittivity of 10.3 to 10.9 by axis, from our DFT code's perturbation theory with r²SCAN. That functional gives this crystal a direct gap of only 0.43 eV, so the permittivity is a rough one, from a coarse k-mesh that avoids the points of high symmetry.", "Aligned by the mean electrostatic potential, HSE06's valence-band top lies 0.56 eV below r²SCAN's, and its conduction-band bottom 0.20 eV above r²SCAN's, whose gap is 0.43 eV with the supercell's settings. Unless it is said below, a deep level stays put while those edges move, so its depth changes by that edge's shift.", "The level (0/−1) is shallow: no deeper state of its hole was found by a search that began in PBEsol, and a hydrogen-like model with a calculated band mass of 0.37 free-electron masses binds it by roughly 0.045 eV.", "At a charge of −1, its 4 nearest Se (at first 2.39 to 2.43 Å away) move about 0.1 Å inwards.", "These energies put the crystal 15 meV per atom above its competing phases of other formulas, which is within the functional's error, so it is taken as level with them, which narrows the chemical potentials' range or fixes them.", "With the Fermi level less than 0.67 eV below the conduction-band bottom its energy is below zero, so it would form until it had pushed the Fermi level back."]}, "run_times": {"this_property": ["Our DFT code, r²SCAN single point (6 atoms, 64 k-points): 9 s on 4 vCPUs (AMD EPYC).", "Our DFT code, HSE06 single point with band energies (6 atoms, 135 k-points, bands at 3 k-points): 2.0 min on 16 vCPUs (AMD EPYC).", "Our DFT code, r²SCAN single point with band energies (6 atoms, 135 k-points, bands at 4 k-points): 13 s on 4 vCPUs (AMD EPYC).", "Our DFT code, r²SCAN DFPT permittivity and Born charges with their ground state (6 atoms, 72 k-points): 1.7 min on 16 vCPUs (AMD EPYC).", "Our DFT code, r²SCAN DFPT Γ-point phonons with their ground state (6 atoms, 72 k-points): 6.8 min on 16 vCPUs (AMD EPYC).", "pydefect, finite-size charge corrections, 10 runs: 2 to 4 s each on 4 vCPUs, summing to 26 s.", "Its runs, timed or not, include those on the perfect crystal, and any on an element, but not those behind its hull of competing phases."]}}